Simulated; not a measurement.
{"formula": "NbSe3", "space_group": "P2_1/m", "property": "relaxed structure and ground state", "method": {"name": "r²SCAN+D4", "program": "dft", "in_general": "The crystal is relaxed with density functional theory in a plane-wave PAW code, using r²SCAN+D4, with spin. That is r²SCAN, a meta-GGA functional, with the D4 correction for dispersion forces. DFT starts from a learned potential's guess (PET-MAD or PET-OMat) where that lies near the starting structure, and from the starting structure too where the guess goes far. A few collinear magnetic orders are tried wherever a moment survives, and the relaxation keeps the starting symmetry unless such an order lowers it. All this is at 0 K, for perfectly ordered crystals, without zero-point energy, spin–orbit coupling or a Hubbard U. D4 adds an attraction between pairs of atoms, whose strength goes by their elements, their numbers of neighbours and their estimated charges, and a term for triples. For many elements the pairs' strength can change abruptly with the number of neighbours, which put steps of up to 40 meV per atom in the energies of their measured crystals as we scaled the cells. Such steps turned up with Be, Na, Mg, K, Ca, Cr, Mn, Fe, Co, Ni, Rb, Sr, Tc, Ru, Pd, In, Sn, Cs, Ba, Eu, Re, Os, Tl and Pb, though seldom with some of them. Smaller ones, of up to about 7 meV per atom, also turned up with some of the other elements, most often Mo and W."}, "structure": {"cell": {"a": 10.15, "b": 3.498, "c": 15.646, "beta": 108.44}, "sites": [["Nb", "2e", 0.0347, 0.25, 0.3829], ["Nb", "2e", 0.3352, 0.25, 0.039], ["Nb", "2e", 0.387, 0.25, 0.707], ["Se", "2e", 0.1228, 0.25, 0.5673], ["Se", "2e", 0.4086, 0.25, 0.2235], ["Se", "2e", 0.4615, 0.25, 0.9063], ["Se", "2e", 0.5829, 0.25, 0.4113], ["Se", "2e", 0.7567, 0.25, 0.5852], ["Se", "2e", 0.779, 0.25, 0.2518], ["Se", "2e", 0.827, 0.25, 0.0749], ["Se", "2e", 0.8367, 0.25, 0.9254], ["Se", "2e", 0.9342, 0.25, 0.7357]], "relaxed_in": "r²SCAN+D4", "starting_structure": "a measured one from the Crystallography Open Database", "before_relaxation": {"space_group": "P2_1/m", "cell": {"a": 10.009, "b": 3.48, "c": 15.497, "beta": 108.04}, "sites": [["Nb", "2e", 0.0347, 0.25, 0.3815], ["Nb", "2e", 0.3329, 0.25, 0.0387], ["Nb", "2e", 0.3897, 0.25, 0.7059], ["Se", "2e", 0.1244, 0.25, 0.5665], ["Se", "2e", 0.4029, 0.25, 0.2241], ["Se", "2e", 0.4613, 0.25, 0.9054], ["Se", "2e", 0.5775, 0.25, 0.4131], ["Se", "2e", 0.7533, 0.25, 0.5877], ["Se", "2e", 0.7785, 0.25, 0.2512], ["Se", "2e", 0.8312, 0.25, 0.0755], ["Se", "2e", 0.842, 0.25, 0.9246], ["Se", "2e", 0.9355, 0.25, 0.739]]}}, "values": {"volume_Å3_per_atom": 21.96, "density_g_per_cm3": 6.23, "formation_energy_eV_per_atom": -0.8, "band_gap_eV": 0.0, "magnetic_order": "none"}, "measured": ["Measured at 145 K: a = 10.009 Å, b = 3.480 Å, c = 15.497 Å and β = 108.04° (Hodeau et al., Journal of Physics C Solid State Physics, 1978; COD 1009037). The relaxed volume is 2.7% larger. In the measured cell, the relaxed fractional coordinates put every atom within 0.07 Å of its measured place."], "notes_on_the_results": {"notes": ["Relaxed NbSe₃: space group P2_1/m, 24 atoms in the primitive cell, 21.96 Å³ per atom, 6.23 g/cm³", "Neighbours: Nb1 and Nb2 have 8 Se at 2.63 to 2.76 Å. Nb3 has 8 Se at 2.63 to 2.97 Å. Se1 and Se3 have 4 Nb at 2.63 to 2.97 Å. Se2 and Se6 have 3 Nb at 2.65 to 2.75 Å and 1 Se at 2.91 to 2.96 Å. Se4 and Se5 have 2 Nb at 2.63 to 2.67 Å and 2 Se at 2.47 to 2.91 Å. Se7 has 2 Se at 2.37 and 2.96 Å and 2 Nb at 2.66 Å. Se8 and Se9 have 1 Se at 2.37 to 2.47 Å and 2 Nb at 2.64 to 2.65 Å. The shortest Nb–Nb distance is 3.50 Å.", "The strongest bonds, judged by their lengths, form layers, and the shortest contact between those is Se–Se at 3.41 Å.", "DFT ends in this structure both from the starting structure and from a learned potential's guess.", "Formation energy: −0.800 eV per atom, from bcc Nb (space group Im-3m) and trigonal Se (space group P3_121).", "Magnetism: no moments. No lower state came from starting with parallel or opposed spins.", "Band gap (r²SCAN+D4): none, so it is a metal. The density of states at the Fermi level, averaged over about 0.1 eV, is 0.16 per eV per atom."]}, "run_times": {"this_calculation": ["The learned potential PET-MAD, first guess at the structure, which DFT may not use (24 atoms): 16 s on 4 vCPUs (AMD EPYC).", "r²SCAN+D4 single point, 13 runs: from 8 s (24 atoms, 60 k-points, light settings) to 49 s (24 atoms, 60 k-points, spin-polarised, light settings) on 16 vCPUs (AMD EPYC), summing to 5.7 min.", "r²SCAN+D4 relaxation, 4 runs (24 atoms): from 23 s (30 k-points, 6 steps) to 78 s (168 k-points, 7 steps) on 16 vCPUs, summing to 3.2 min.", "r²SCAN+D4 single point with band energies (24 atoms, 84 k-points, bands at 168 k-points): 92 s on 16 vCPUs (AMD EPYC).", "Together these used 2.8 vCPU-hours."]}}